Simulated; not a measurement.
{"formula": "Ca2Cu5Al5", "space_group": "Pmmm", "property": "surface energy and work function", "of": {"face": "(0 1 0)", "terminations": ["CaCu2Al, with 2 Al at 1.33 Å beneath it as cut", "2 Al, with CaCu3 at 1.33 Å beneath it as cut"]}, "method": {"name": "r²SCAN on a slab", "program": "dft", "known_error": "In our r²SCAN tests, work functions were 0.2 eV too low on average and up to 0.7 (37 faces of 16 crystals), and five elements' mean surface energies within 21% of measurement; compounds' are untested."}, "notes": ["The surface stress is rough: in our test on one face of a metal, it went from 0.8 to 1.9 N/m with the mesh and the thickness.", "The cut breaks 16.2 Ca–Al (3.27 to 3.35 Å), 16.2 Ca–Cu (3.04 to 3.35 Å), 10.8 Al–Al (2.66 to 2.72 Å), 10.8 Cu–Al (2.58 Å) and 5.4 Cu–Cu (3.08 Å) bonds per nm², for the two new faces together.", "The slab's two sides differ, so its energy and stress are their means, and any pair of numbers is in the order of the terminations.", "The slab is bare and stoichiometric. A learned potential (PET-OMat) chose its cut and starting positions, from which r²SCAN relaxed it, with its middle held. A reconstruction may have been missed, and no other thickness was tried."], "values": {"mean_surface_energy_J_per_m2": 1.37, "work_function_eV": [3.31, 4.17], "mean_tensile_surface_stress_averaged_over_directions_N_per_m": 0.5, "outer_atoms_move_out_from_slab_middle_A": [{"Ca": -0.09, "Cu": -0.26, "Al": -0.03}, {"Al": -0.02}]}, "structure": {"cell": {"a": 4.078, "b": 5.324, "c": 9.104}, "sites": [["Ca", "1a", 0, 0, 0], ["Ca", "1g", 0, 0.5, 0.5], ["Cu", "1d", 0.5, 0, 0.5], ["Cu", "2q", 0, 0, 0.3389], ["Cu", "2r", 0, 0.5, 0.1679], ["Al", "1f", 0.5, 0.5, 0], ["Al", "4v", 0.5, 0.2498, 0.2603]], "relaxed_in": "r²SCAN", "starting_structure": "a guess, made by putting other elements into another crystal's structure, and relaxing or resizing it with learned potentials", "slab": {"atoms": 24, "thickness_A": 10.6, "surface_cell": {"a": 4.08, "b": 9.1, "gamma": 90.0}}}, "ground_state": {"method": "r²SCAN", "program": "dft", "energy_above_hull_meV_per_atom": 6, "magnetic_order": "none"}, "notes_on_the_results": {"notes": ["Another cut of this face gives 1.38 J/m², as the mean of its two sides."]}, "run_times": {"this_property": ["The learned potential PET-OMat, first guess at the structure, which DFT may not use (12 atoms): 7 s on 4 vCPUs (AMD EPYC).", "The learned potential PET-OMat, screening and relaxations of candidate slabs, 3 runs (at most 112 atoms): from 40 s (1 face) to 4.8 min (13 faces) on 16 vCPUs (AMD EPYC), summing to 6.2 min.", "r²SCAN relaxation in a fixed cell, 5 runs (cell with vacuum): from 39 s (24 atoms, 63 k-points, 4 steps) to 1.9 min (48 atoms, 20 k-points, 5 steps) on 16 vCPUs (Intel Xeon), summing to 5.5 min.", "r²SCAN single point, 9 runs: from 13 s (12 atoms, 1,092 k-points) to 2.7 min (36 atoms, 84 k-points, cell with vacuum) on 16 vCPUs (Intel Xeon), summing to 9.7 min.", "Together these used 5.7 vCPU-hours.", "These runs were for 5 cuts of its faces together."]}}